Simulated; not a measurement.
{"material": "amorphous Al₀.₈La₀.₂O₁.₅ on monolayer WSe₂", "family": "amorphous insulators on monolayer channels", "design": {"channel": "WSe2", "host": "Al", "guest": "La", "share": 0.2, "nitrogen": 0}, "what": "one periodic stack of amorphous Al₀.₈La₀.₂O₁.₅ and monolayer WSe₂, with two interfaces", "formula": "Al43La11W12H8O85Se24", "method": "A stack is periodic, with one perfect trigonal prismatic sheet of 12 formula units between the two faces of a film of the insulator. The film was melted and quenched alone by the learned potential PET-MAD, with every mass set to 25 u, and four hydrogens on each face, which extra anions balance (two H₂O in an oxide). Restraints kept it within 21 Å, the anions apart, and each hydrogen on an anion near its face. That potential, with D3's dispersion, laid the sheet on the film and set the stack's height. Then r²SCAN+rVV10 relaxed its atoms for up to about eight steps at Γ, and r²SCAN at one other k-point lined up the sheet and the film's middle by the potentials at their atoms. The insulator's edges are medians over 6 cells of the glass alone, which PET-MAD quenched and r²SCAN relaxed. They are from PBE0 with 1/ε∞ of exact exchange, in one snapshot of PET-MAD's zero-point and 300 K vibrations. The sheet is cut from the 2H crystal, as r²SCAN+rVV10 relaxes that. Its edges are the free sheet's in HSE06, each moved as spin–orbit coupling moves r²SCAN's. The code is our DFT code, but for the crystal, the spin–orbit shifts and the glass's ε∞, which are VASP's.", "check_against_measurements": {"summary": "This method failed its check, against 20 barriers for holes by photoemission on MoS₂ and WS₂ of one or more layers. A change of insulator was 1.31 eV off (root mean square), where 0.5 was allowed and predicting no change gives 1.28. The values were 1.0 eV off, and the worst, one each of TiO₂ and ZnO, 2.5 eV. Three changes of channel on silica were 0.95 eV off, against 0.57. Six conduction edges by internal photoemission were from 0.4 eV too low to 1.4 eV too high. These figures are from before hydrogen was tethered to the anions in the melt. The channel's gap, which the barrier for electrons subtracts, is unchecked, as are the density, the permittivity and the bonds.", "properties": {}}, "caveats": ["The barriers rest on the dipoles of the film's faces, which the potential and the assumed amount of hydrogen set, and the standard errors leave that out. The potential feels no long-range field, and nothing keeps a film unpolarised. So a stack's barriers are for the film's middle, between faces whose own can differ by 2 eV. An insulator that is grown on a sheet may meet it quite differently, and its screening of the sheet's gap isn't included.", "A stack has a gap if r²SCAN gives it over 0.3 eV at its one k-point. The others are averaged in, and the mean is unsound if they are the majority.", "By our own rule, a cell is partly crystallised if its cations' strongest Bragg peak is over half a perfect crystal's. Glassy ones have 0.15 to 0.4 of it, and some lie between.", "The hybrid's gaps of these glasses can miss those of real films by about 2 eV either way. Silica's is 9.9 eV against a measured 8.9 (Afanas'ev and Stesmans, 2000).", "The quick quench leaves defects in some films, such as molecules of water, or silicon with under four anions."], "this_stack": {"electron_barrier_ev": 2.244, "hole_barrier_ev": 2.718, "r2scan_gap_at_one_k_point_ev": 2.274}, "mean_of_all_stacks": {"electron_barrier_ev": 1.882, "hole_barrier_ev": 3.079, "percent_with_a_gap": 100.0}, "partly_crystallised": false, "strongest_bragg_peak_of_the_cations": 0.177, "closest_pair_across_without_hydrogen": {"atoms": "Se–O", "angstrom": 3.16}, "hydrogens_on_no_anion": 0, "oxygens_with_two_or_more_hydrogens": 1, "quench_ps": 14.7, "structure_from_learned_potential": {"lattice_angstrom": [[11.424, 0.0, 0.0], [-5.712, 9.894, 0.0], [0.0, 0.0, 25.578]], "sites_fractional": [["W", 0.1779, 0.6749, 0.0616], ["Se", 0.8442, 0.3419, 0.9966], ["Se", 0.8458, 0.3429, 0.1265], ["W", 0.3444, 0.0093, 0.0619], ["Se", 0.0114, 0.6757, 0.9968], ["Se", 0.011, 0.6752, 0.1263], ["W", 0.1774, 0.1747, 0.0617], ["Se", 0.8441, 0.8422, 0.9968], ["Se", 0.8437, 0.8407, 0.127], ["W", 0.3439, 0.5077, 0.0618], ["Se", 0.0108, 0.1745, 0.9967], ["Se", 0.012, 0.1759, 0.1271], ["W", 0.5106, 0.8406, 0.0625], ["Se", 0.178, 0.5085, 0.9965], ["Se", 0.1776, 0.5087, 0.1267], ["W", 0.5107, 0.3418, 0.0616], ["Se", 0.1776, 0.008, 0.9968], ["Se", 0.1775, 0.0085, 0.1269], ["W", 0.6769, 0.6748, 0.0616], ["Se", 0.3442, 0.341, 0.9963], ["Se", 0.3441, 0.3413, 0.1269], ["W", 0.846, 0.0088, 0.0626], ["Se", 0.5099, 0.6744, 0.997], ["Se", 0.5106, 0.674, 0.1271], ["W", 0.6778, 0.1771, 0.0626], ["Se", 0.3455, 0.8425, 0.9971], ["Se", 0.3442, 0.842, 0.1265], ["W", 0.844, 0.5086, 0.0615], ["Se", 0.5119, 0.1753, 0.997], ["Se", 0.5104, 0.1759, 0.1271], ["W", 0.0109, 0.8424, 0.0618], ["Se", 0.6775, 0.5083, 0.9963], ["Se", 0.677, 0.5085, 0.1263], ["W", 0.0117, 0.3418, 0.0616], ["Se", 0.6789, 0.0105, 0.9994], ["Se", 0.6778, 0.0086, 0.1273], ["O", 0.4934, 0.3149, 0.8216], ["O", 0.709, 0.2701, 0.7629], ["O", 0.7765, 0.4152, 0.4197], ["O", 0.5638, 0.1162, 0.3805], ["Al", 0.9255, 0.8581, 0.434], ["Al", 0.6512, 0.1171, 0.3238], ["Al", 0.7196, 0.4126, 0.2846], ["O", 0.062, 0.9779, 0.4711], ["Al", 0.4097, 0.8851, 0.5339], ["O", 0.3523, 0.4598, 0.4566], ["O", 0.5416, 0.3445, 0.294], ["Al", 0.0095, 0.4826, 0.8312], ["Al", 0.0793, 0.6666, 0.7356], ["O", 0.0359, 0.5249, 0.5664], ["O", 0.2206, 0.7604, 0.7788], ["O", 0.9535, 0.7105, 0.7263], ["Al", 0.3062, 0.4556, 0.6398], ["O", 0.7645, 0.0539, 0.3211], ["O", 0.1954, 0.5406, 0.8435], ["Al", 0.6314, 0.3827, 0.4501], ["O", 0.9766, 0.4982, 0.7608], ["Al", 0.4789, 0.0753, 0.4385], ["O", 0.394, 0.0294, 0.7806], ["La", 0.979, 0.9217, 0.6786], ["O", 0.5079, 0.5008, 0.7442], ["O", 0.1465, 0.4553, 0.4978], ["O", 0.8103, 0.7964, 0.4862], ["Al", 0.1888, 0.3257, 0.4807], ["O", 0.2645, 0.8592, 0.347], ["O", 0.6552, 0.505, 0.4971], ["Al", 0.3661, 0.6185, 0.4664], ["O", 0.6062, 0.8638, 0.8925], ["O", 0.3901, 0.85, 0.8655], ["O", 0.2465, 0.2191, 0.5137], ["La", 0.7017, 0.8288, 0.8156], ["O", 0.3415, 0.0845, 0.888], ["O", 0.4135, 0.3833, 0.6452], ["O", 0.9974, 0.6137, 0.8585], ["O", 0.4448, 0.7122, 0.786], ["Al", 0.8207, 0.4043, 0.7219], ["Al", 0.1513, 0.2885, 0.7306], ["Al", 0.3854, 0.7524, 0.6554], ["O", 0.9526, 0.2404, 0.5894], ["O", 0.7283, 0.7223, 0.6891], ["La", 0.9551, 0.0196, 0.5431], ["O", 0.7533, 0.024, 0.4663], ["O", 0.7057, 0.4684, 0.7038], ["Al", 0.5361, 0.2046, 0.7817], ["O", 0.2014, 0.718, 0.6838], ["Al", 0.8733, 0.3956, 0.3727], ["Al", 0.9889, 0.3562, 0.5368], ["O", 0.2644, 0.4239, 0.7704], ["O", 0.0312, 0.2098, 0.7821], ["O", 0.3235, 0.7581, 0.5913], ["La", 0.1591, 0.7093, 0.4128], ["La", 0.355, 0.1086, 0.3301], ["Al", 0.3189, 0.8911, 0.7298], ["O", 0.2211, 0.8207, 0.25], ["O", 0.7639, 0.3009, 0.3149], ["O", 0.5428, 0.7205, 0.485], ["Al", 0.4165, 0.0105, 0.8527], ["O", 0.2892, 0.5014, 0.5792], ["O", 0.2977, 0.7097, 0.5008], ["Al", 0.3611, 0.8544, 0.2922], ["O", 0.9479, 0.0031, 0.8634], ["Al", 0.2172, 0.1129, 0.457], ["O", 0.3235, 0.0673, 0.4265], ["La", 0.6692, 0.028, 0.6405], ["Al", 0.453, 0.6876, 0.3542], ["O", 0.8185, 0.2788, 0.5097], ["O", 0.7547, 0.5549, 0.3257], ["O", 0.5075, 0.3663, 0.4006], ["Al", 0.9705, 0.3027, 0.652], ["O", 0.1213, 0.0232, 0.3178], ["O", 0.218, 0.2743, 0.8665], ["La", 0.7918, 0.5163, 0.5829], ["O", 0.5583, 0.2154, 0.4827], ["O", 0.8149, 0.9298, 0.6181], ["Al", 0.0836, 0.1338, 0.8295], ["O", 0.2218, 0.9572, 0.7011], ["Al", 0.4035, 0.5744, 0.7453], ["Al", 0.6472, 0.1925, 0.5358], ["O", 0.321, 0.9738, 0.5471], ["Al", 0.585, 0.4727, 0.343], ["O", 0.4849, 0.5494, 0.3551], ["Al", 0.6818, 0.7577, 0.6279], ["O", 0.4534, 0.912, 0.69], ["O", 0.7191, 0.626, 0.7991], ["Al", 0.3334, 0.2075, 0.8536], ["O", 0.6169, 0.2769, 0.587], ["O", 0.5798, 0.0214, 0.5584], ["O", 0.4781, 0.9316, 0.4654], ["O", 0.9188, 0.2762, 0.3971], ["O", 0.3311, 0.6475, 0.4025], ["O", 0.599, 0.826, 0.3851], ["O", 0.4538, 0.2313, 0.7236], ["O", 0.5852, 0.1442, 0.8439], ["O", 0.4525, 0.5239, 0.8511], ["O", 0.8979, 0.318, 0.8477], ["O", 0.8223, 0.5018, 0.2324], ["O", 0.2822, 0.3205, 0.3304], ["O", 0.7433, 0.0543, 0.7956], ["O", 0.6623, 0.6474, 0.5778], ["O", 0.0107, 0.5565, 0.3547], ["O", 0.1758, 0.1624, 0.7056], ["O", 0.496, 0.0277, 0.286], ["O", 0.0068, 0.2155, 0.4912], ["Al", 0.3626, 0.3926, 0.395], ["O", 0.1247, 0.023, 0.6011], ["La", 0.3562, 0.1818, 0.581], ["O", 0.1408, 0.3669, 0.6727], ["O", 0.4215, 0.7434, 0.2972], ["Al", 0.8759, 0.0915, 0.7538], ["La", 0.1533, 0.8222, 0.6084], ["Al", 0.2783, 0.4418, 0.8407], ["Al", 0.5537, 0.4895, 0.8111], ["Al", 0.7446, 0.9042, 0.346], ["Al", 0.777, 0.6379, 0.7324], ["O", 0.2008, 0.2364, 0.4179], ["O", 0.8769, 0.9405, 0.7562], ["Al", 0.8605, 0.1942, 0.4565], ["Al", 0.6582, 0.6605, 0.509], ["Al", 0.5203, 0.3949, 0.6968], ["Al", 0.3109, 0.7151, 0.8223], ["Al", 0.214, 0.5889, 0.5531], ["Al", 0.7483, 0.1989, 0.8214], ["O", 0.2145, 0.112, 0.8017], ["La", 0.0343, 0.148, 0.3429], ["O", 0.5555, 0.801, 0.6333], ["Al", 0.2761, 0.1076, 0.7371], ["O", 0.8776, 0.3848, 0.6621], ["O", 0.7746, 0.8101, 0.2983], ["O", 0.3682, 0.5985, 0.6822], ["O", 0.9851, 0.7669, 0.3999], ["La", 0.9835, 0.7511, 0.3134], ["O", 0.882, 0.1567, 0.6927], ["O", 0.886, 0.946, 0.3859], ["O", 0.9312, 0.7224, 0.6114], ["Al", 0.6039, 0.8825, 0.4511], ["H", 0.7182, 0.7772, 0.2678], ["H", 0.8523, 0.4601, 0.2073], ["H", 0.2275, 0.814, 0.2127], ["H", 0.3308, 0.3779, 0.3014], ["H", 0.9594, 0.9979, 0.9006], ["H", 0.005, 0.6296, 0.8955], ["H", 0.5135, 0.8581, 0.8851], ["H", 0.6438, 0.9178, 0.9239]]}, "structure_after_r2scan": {"lattice_angstrom": [[11.424, 0.0, 0.0], [-5.712, 9.894, 0.0], [0.0, 0.0, 25.578]], "sites_fractional": [["W", 0.2021, 0.7069, 0.0657], ["Se", 0.8679, 0.3735, 0.0005], ["Se", 0.8686, 0.3736, 0.131], ["W", 0.3683, 0.0407, 0.066], ["Se", 0.035, 0.7072, 0.0008], ["Se", 0.0346, 0.7065, 0.1308], ["W", 0.2012, 0.206, 0.0663], ["Se", 0.8681, 0.8736, 0.0011], ["Se", 0.8679, 0.8729, 0.1315], ["W", 0.3678, 0.5394, 0.0664], ["Se", 0.0352, 0.2065, 0.0007], ["Se", 0.0352, 0.2073, 0.1317], ["W", 0.5349, 0.8724, 0.0662], ["Se", 0.2018, 0.5398, 0.0005], ["Se", 0.2012, 0.5403, 0.1314], ["W", 0.5349, 0.3732, 0.0661], ["Se", 0.2013, 0.0401, 0.0007], ["Se", 0.2018, 0.0398, 0.1319], ["W", 0.7006, 0.7057, 0.0662], ["Se", 0.3678, 0.3726, 0.0009], ["Se", 0.3683, 0.3729, 0.1316], ["W", 0.8691, 0.0407, 0.0665], ["Se", 0.5335, 0.7047, 0.0011], ["Se", 0.5345, 0.706, 0.1319], ["W", 0.701, 0.2077, 0.0664], ["Se", 0.369, 0.8743, 0.0006], ["Se", 0.3692, 0.8739, 0.131], ["W", 0.8676, 0.5398, 0.0659], ["Se", 0.5347, 0.2068, 0.0005], ["Se", 0.5345, 0.207, 0.1318], ["W", 0.0354, 0.8741, 0.0662], ["Se", 0.701, 0.5397, 0.0005], ["Se", 0.7011, 0.5397, 0.1314], ["W", 0.035, 0.3733, 0.0659], ["Se", 0.7025, 0.0417, 0.0021], ["Se", 0.7013, 0.0401, 0.1316], ["O", 0.4888, 0.3072, 0.8221], ["O", 0.7028, 0.2605, 0.7637], ["O", 0.7703, 0.4001, 0.4177], ["O", 0.5576, 0.1078, 0.3773], ["Al", 0.9188, 0.8495, 0.4305], ["Al", 0.6449, 0.112, 0.3203], ["Al", 0.7237, 0.4163, 0.2854], ["O", 0.0546, 0.971, 0.4675], ["Al", 0.4019, 0.8768, 0.5319], ["O", 0.3447, 0.4511, 0.4542], ["O", 0.5441, 0.3447, 0.29], ["Al", 0.0033, 0.4747, 0.8322], ["Al", 0.0728, 0.658, 0.7356], ["O", 0.0273, 0.5169, 0.5641], ["O", 0.2138, 0.7515, 0.7791], ["O", 0.9482, 0.7033, 0.7252], ["Al", 0.2987, 0.4462, 0.6404], ["O", 0.7583, 0.0487, 0.3182], ["O", 0.1888, 0.5329, 0.8444], ["Al", 0.6249, 0.3729, 0.4462], ["O", 0.9691, 0.4907, 0.7619], ["Al", 0.4723, 0.0668, 0.4352], ["O", 0.3872, 0.0198, 0.7811], ["La", 0.9711, 0.9152, 0.6773], ["O", 0.4988, 0.4907, 0.7443], ["O", 0.1416, 0.4468, 0.4976], ["O", 0.8046, 0.7867, 0.483], ["Al", 0.1819, 0.3172, 0.4786], ["O", 0.262, 0.8566, 0.3447], ["O", 0.6484, 0.4964, 0.4927], ["Al", 0.3586, 0.6099, 0.4641], ["O", 0.6059, 0.8704, 0.8957], ["O", 0.3822, 0.8406, 0.867], ["O", 0.2403, 0.2105, 0.5112], ["La", 0.695, 0.8203, 0.8178], ["O", 0.3366, 0.0775, 0.8891], ["O", 0.4059, 0.3736, 0.6458], ["O", 0.9869, 0.603, 0.8599], ["O", 0.4376, 0.7034, 0.7866], ["Al", 0.8137, 0.3945, 0.7226], ["Al", 0.1445, 0.2776, 0.7314], ["Al", 0.3791, 0.7425, 0.6544], ["O", 0.9461, 0.2324, 0.5889], ["O", 0.7221, 0.7086, 0.6854], ["La", 0.9469, 0.0073, 0.5401], ["O", 0.7473, 0.0138, 0.464], ["O", 0.6981, 0.4577, 0.7058], ["Al", 0.5298, 0.1951, 0.7823], ["O", 0.1967, 0.7095, 0.6842], ["Al", 0.8707, 0.385, 0.3712], ["Al", 0.9822, 0.3465, 0.5358], ["O", 0.2561, 0.4144, 0.7713], ["O", 0.0231, 0.1961, 0.7822], ["O", 0.3166, 0.7501, 0.5905], ["La", 0.1535, 0.7027, 0.4099], ["La", 0.3474, 0.102, 0.3267], ["Al", 0.3131, 0.8807, 0.7294], ["O", 0.2112, 0.8093, 0.2486], ["O", 0.7617, 0.2964, 0.3128], ["O", 0.5365, 0.7123, 0.4817], ["Al", 0.409, 0.0011, 0.8534], ["O", 0.2796, 0.4936, 0.5804], ["O", 0.2922, 0.7014, 0.4997], ["Al", 0.3551, 0.8483, 0.2896], ["O", 0.9406, 0.9956, 0.8639], ["Al", 0.2109, 0.1049, 0.4542], ["O", 0.3181, 0.0615, 0.4235], ["La", 0.6617, 0.0174, 0.6385], ["Al", 0.4451, 0.6802, 0.3513], ["O", 0.8114, 0.2683, 0.5083], ["O", 0.7486, 0.5535, 0.3274], ["O", 0.5006, 0.3583, 0.3972], ["Al", 0.9637, 0.2914, 0.6521], ["O", 0.1135, 0.0136, 0.3144], ["O", 0.2134, 0.2673, 0.8675], ["La", 0.7878, 0.5097, 0.5783], ["O", 0.5518, 0.2065, 0.4797], ["O", 0.8083, 0.9187, 0.6159], ["Al", 0.0784, 0.126, 0.8308], ["O", 0.2166, 0.9483, 0.7013], ["Al", 0.3956, 0.5654, 0.7459], ["Al", 0.6396, 0.1846, 0.5334], ["O", 0.312, 0.9641, 0.5454], ["Al", 0.5768, 0.4673, 0.3399], ["O", 0.4741, 0.5405, 0.3522], ["Al", 0.6747, 0.7461, 0.6252], ["O", 0.4479, 0.9023, 0.6894], ["O", 0.7123, 0.6188, 0.798], ["Al", 0.3289, 0.2004, 0.8543], ["O", 0.6101, 0.2702, 0.5844], ["O", 0.5714, 0.0136, 0.5565], ["O", 0.4711, 0.9235, 0.4629], ["O", 0.9163, 0.2655, 0.3953], ["O", 0.3246, 0.64, 0.4003], ["O", 0.5922, 0.8184, 0.3817], ["O", 0.4471, 0.2221, 0.7244], ["O", 0.5784, 0.1343, 0.8447], ["O", 0.4473, 0.5166, 0.8511], ["O", 0.8921, 0.3099, 0.8485], ["O", 0.8472, 0.5223, 0.2397], ["O", 0.2755, 0.3099, 0.3278], ["O", 0.7372, 0.0457, 0.7969], ["O", 0.6553, 0.6386, 0.5739], ["O", 0.0077, 0.5452, 0.3536], ["O", 0.1675, 0.1504, 0.7066], ["O", 0.4896, 0.022, 0.2823], ["O", 0.0003, 0.2073, 0.4901], ["Al", 0.3548, 0.384, 0.3924], ["O", 0.1164, 0.0138, 0.6], ["La", 0.3478, 0.1735, 0.5794], ["O", 0.1337, 0.3553, 0.6735], ["O", 0.4138, 0.7358, 0.2941], ["Al", 0.8668, 0.0796, 0.754], ["La", 0.1473, 0.8135, 0.6088], ["Al", 0.2725, 0.4344, 0.8416], ["Al", 0.5479, 0.4816, 0.8108], ["Al", 0.7369, 0.897, 0.3418], ["Al", 0.7712, 0.6302, 0.7313], ["O", 0.1931, 0.2282, 0.4155], ["O", 0.8604, 0.9247, 0.7556], ["Al", 0.8538, 0.1841, 0.455], ["Al", 0.6514, 0.6512, 0.5052], ["Al", 0.5134, 0.3853, 0.6973], ["Al", 0.3046, 0.7073, 0.8229], ["Al", 0.2067, 0.5809, 0.5521], ["Al", 0.742, 0.1906, 0.8224], ["O", 0.2095, 0.1048, 0.8027], ["La", 0.0256, 0.141, 0.3405], ["O", 0.5486, 0.7897, 0.6319], ["Al", 0.2697, 0.0974, 0.7378], ["O", 0.8713, 0.373, 0.6635], ["O", 0.7676, 0.8059, 0.2928], ["O", 0.3605, 0.5894, 0.6827], ["O", 0.9815, 0.7604, 0.3972], ["La", 0.9759, 0.7482, 0.3097], ["O", 0.8747, 0.1424, 0.6921], ["O", 0.8772, 0.9345, 0.3818], ["O", 0.9257, 0.7149, 0.6087], ["Al", 0.5969, 0.8742, 0.4478], ["H", 0.7114, 0.7766, 0.2621], ["H", 0.9013, 0.4901, 0.2232], ["H", 0.2099, 0.7876, 0.2123], ["H", 0.3208, 0.3686, 0.2986], ["H", 0.9516, 0.9797, 0.9001], ["H", 0.02, 0.64, 0.8938], ["H", 0.5108, 0.857, 0.8876], ["H", 0.6504, 0.9468, 0.9193]]}, "definitions": "The barrier for holes is the channel's valence edge less the insulator's, and that for electrons is the insulator's conduction edge less the channel's. By our own rule, the glass's valence edge passes over one filled level for every 20 anions, which in oxides usually puts it 0.2 to 0.7 eV under the highest, and with nitrogen can put it further. Its conduction edge passes over up to as many empty levels that are spread over fewer than ten atoms.", "run_times": ["r²SCAN and HSE06 on the channel in our DFT code, 2 runs (3 to 12 atoms): 24 to 45 s each on 16 vCPUs (AMD EPYC, Intel Xeon).", "melt, quench and vibrations of the glass with PET-MAD, 6 runs (115 atoms): 1,783 to 2,730 s each on 4 vCPUs (AMD EPYC).", "r²SCAN relaxation of the glass in our DFT code, 6 runs (115 atoms): 101 to 402 s each on 16 vCPUs (AMD EPYC, Intel Xeon).", "levels of the glass in our DFT code, once with HSE06 and twice with dielectric-dependent PBE0, 6 runs (115 atoms): 206 to 384 s each on 16 vCPUs (AMD EPYC, Intel Xeon).", "melt and quench of the film with PET-MAD, 16 runs (147 atoms): 1,744 to 4,597 s each on 4 vCPUs (AMD EPYC).", "relaxation of the sheet on the film with PET-MAD and D3, 16 runs (183 atoms): 332 to 1,284 s each on 4 vCPUs (AMD EPYC, Intel Xeon).", "r²SCAN+rVV10 relaxation of the stack in our DFT code, 16 runs (183 atoms): 75 to 188 s each on 16 vCPUs (AMD EPYC, Intel Xeon)."]}